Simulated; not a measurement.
{"formula": "CaGa4O7", "space_group": "C2/c", "property": "barrier to an ion's migration", "of": {"ion": "Ca", "charge": 2, "mechanism": "interstitial", "path": "the easiest"}, "method": {"name": "r²SCAN in a supercell, on paths from nudged elastic bands in the learned potential PET-MAD", "program": "The DFT code, with UPET 0.3.1 and ASE 3.30 for the paths", "known_error": "For insulators' own interstitials we have compared only four barriers with measurements, and plain r²SCAN was 0.2 to 0.4 eV too low for F in three fluorites, and 0.06 for Ag in AgBr."}, "notes": ["The barrier is the least energy, above the lowest form of one isolated interstitial, at which the hops that were found join into an endless path. The energy to make the interstitial, its binding to other defects, and zero-point motion are left out.", "The supercell has 48 atoms and repeats every 8.7 Å, with the crystal's lattice held. The interstitial is made by adding Ca²⁺, against a uniform background charge, so no polaron goes with it.", "The potential's own figures, the hops' lengths and the size corrections come from structures that the learned potential PET-MAD relaxed and DFT didn't. The potential was trained on r²SCAN, and has no notion of charge.", "Each energy has its own size correction, for the strain between the defect and its periodic copies, which the potential finds in a cell of 288 atoms. By a sum over point charges, the charge's interaction with its copies makes the barrier too high by about 1.0 eV divided by the static permittivity, which wasn't calculated.", "The search follows a limited number of forms and hops, and can miss a lower path.", "Fixed settings of the search for hops, unless a run says otherwise: BFGS relaxes the defect's forms to 0.015 eV/Å or for 150 steps, whichever comes first. Each hop is first relaxed halfway along, in up to 5 of the roomiest ways past the atoms in between. Only hops that may bear on a barrier, and a few more, get a band, by one of those ways. Another way gets one only if its middle lies below that band's top, so a lower way can be missed. A band starts with 5 to 9 images between its ends, and has springs of 1 eV/Å² and the improved tangent. FIRE moves it to 0.3 eV/Å or for 25 steps, and then, with its top image climbing and looser limits for the others, to 0.04 eV/Å or for 80 steps. A band that passes a resting place is split there. A top image that hasn't settled is then moved on its own, by BFGS. A hop is given up if its ends relax to other places, if over 0.12 eV/Å is left on its top image, or if an atom jumps over 2.2 Å between images. In a larger cell BFGS relaxes each form and saddle to 0.01 eV/Å or for 110 steps, with a saddle kept from moving along its band. Any band still running 120 minutes into the search is stopped, and so is any relaxation at 180 minutes.", "Fixed settings of DFT's correction of a hop: it takes up to 10 quasi-Newton steps, which start from the potential's force constants and move no atom over 0.2 Å. They end once the next is predicted to change the energy by under 0.02 eV, or 0.06 after the last that is allowed, and that change is added. A saddle whose first forces reach 0.15 eV/Å (rms) is also tested by a step off it, if any step is left.", "The remaining notes are on the crystal's structure and ground state.", "The gap in r²SCAN is typically 20 to 30% too narrow, by our tests."], "structure": {"cell": {"a": 13.113, "b": 9.119, "c": 5.617, "beta": 104.78}, "sites": [["Ca", "4e", 0, 0.2066, 0.25], ["Ga", "8f", 0.121, 0.4365, 0.7447], ["Ga", "8f", 0.16, 0.0852, 0.8134], ["O", "4e", 0, 0.464, 0.25], ["O", "8f", 0.1136, 0.25, 0.6355], ["O", "8f", 0.1141, 0.0659, 0.0935], ["O", "8f", 0.1929, 0.4384, 0.0801]], "relaxed_in": "r²SCAN", "starting_structure": "a measured one from the Crystallography Open Database"}, "values": {"barrier_eV": 0.89, "path_crosses_the_crystal": "along [101]", "hops_calculated_in_DFT": [{"between": "two like interstitial sites", "atoms_move_by_Å": [3.54, 3.54], "saddle_above_the_lowest_form_eV": 0.89}, {"between": "two like interstitial sites", "atoms_move_by_Å": [2.97, 2.97], "saddle_above_the_lowest_form_eV": 0.89}, {"between": "two like interstitial sites", "atoms_move_by_Å": [3.54, 2.97], "saddle_above_the_lowest_form_eV": 0.9}], "neighbours_of_the_ion_that_moves_farthest": {"at_the_limiting_saddle": "3 O at 2.15 to 2.30 Å, 2 more O at 2.58 Å and 6 Ga at 2.90 to 3.34 Å", "nearest_other_atom_there": "O at 2.96 Å", "nearest_O_there_had_they_not_moved": "2.04 to 2.23 Å"}, "size_correction_in_the_barrier_eV": -0.05, "by_the_learned_potential_alone": {"barrier_eV": 0.93, "energies_along_the_limiting_hop_without_size_correction_eV": [0.0, 0.02, 0.38, 0.87, 0.98, 0.87, 0.39, 0.03, 0.0], "limiting_hop_bows_by_Å": 0.7}}, "ground_state": {"method": "r²SCAN", "program": "dft", "energy_above_hull_meV_per_atom": 0, "magnetic_order": "none"}, "notes_on_the_results": {"notes": ["As the potential relaxes it, without DFT, the interstitial is at (0.27, 0.25, 0.57), with 4 O at 2.23 to 2.48 Å, 2 more O at 2.64 Å and 6 Ga at 2.94 to 3.29 Å.", "The path also needs 1 other kind of hop, with a lower saddle, which this calculation left to the potential.", "On the potential's interstitial and saddle, r²SCAN found forces of 0.19 eV/Å (rms). Relaxing them in r²SCAN moved atoms by up to 0.12 Å. That took 1 step for the interstitial and 1 step for the saddle.", "Of 10 candidate hops, the potential has a finished band for each. With no correction for the cell's size, it has the limiting hop's top at 0.98 eV. The lowest hops that this calculation left to the potential are one of 0.78 Å, with its top at 0.03 eV; one of 5.62 Å along c, at 2.20 eV; one of 5.08 Å, at 2.68 eV.", "By the potential alone, on structures that it relaxed and with its size corrections, joining hops into one network in the ac plane takes 1.4 eV more than its own easiest path.", "No barrier is given for all three directions, since DFT moves the saddle's atoms so far from the learned potential's places that it may be another one.", "In the supercell the potential has 0.97 eV for the saddle that limits its own easiest path, and on the same structures, with no atom moved, a second potential, PET-OMat, has 1.11 eV."]}, "run_times": {"this_property": ["The learned potential PET-MAD, relaxations and nudged elastic bands for an interstitial's hops, then single points of the smaller cell in PET-OMat (49 atoms, at least 10 paths, minima and saddles relaxed again with 289 atoms): 41 min on 16 vCPUs (AMD EPYC).", "The learned potential PET-MAD, finite-difference Hessian to precondition DFT's steps, 4 runs (49 atoms): 41 to 48 s each on 4 vCPUs (AMD EPYC), summing to 2.9 min.", "r²SCAN single point, 11 runs (49 atoms, 1 k-point, charged cell): 11 to 19 s each on 4 vCPUs (AMD EPYC), summing to 2.5 min.", "Together these used 11 vCPU-hours."]}}